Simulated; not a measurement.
{"formula": "Sc2ZrCo4Ge4", "space_group": "Immm", "property": "plasma frequency and Fermi velocity", "method": {"name": "r²SCAN", "program": "The DFT code and BoltzTraP2 26.3.1", "known_error": "In our tests on 28 metals, its plasma frequencies missed the measured ones by 13% in the median and were mostly too high, most of all in the magnets Fe and FeSn, at 1.7 and 2.6 times the measured."}, "notes": ["BoltzTraP2 interpolated the bands from 3913 irreducible k-points. The sums over the Fermi surface are at 300 K, without spin–orbit coupling, averaged over magnetic domains. The plasma frequency is Drude's, unscreened. All electrons are taken to have one mean free path λ, which isn't calculated. Correlations that make electrons heavier are left out.", "These are the figures of the magnetic order that is given, and can change much with that order.", "The remaining notes are on the crystal's structure and ground state.", "r²SCAN puts the magnetic metals Cr, Fe and Co too low in energy beside many of their compounds, so one that has been made can seem unstable, most of all where that element is among its competing phases.", "r²SCAN can give a metal moments that are too large, or that the real one lacks, and can choose the wrong order."], "caution": "The crystal's structure or ground state is in some doubt; see the notes after the results.", "structure": {"cell": {"a": 3.925, "b": 6.541, "c": 12.913}, "sites": [["Sc", "4i", 0, 0, 0.3727], ["Zr", "2b", 0, 0.5, 0.5], ["Co", "8l", 0, 0.1884, 0.1761], ["Ge", "4g", 0, 0.302, 0], ["Ge", "4j", 0.5, 0, 0.2214]], "relaxed_in": "r²SCAN", "starting_structure": "a calculated one from the Open Quantum Materials Database"}, "values": {"plasma_frequency_eV": 1.53, "rms_fermi_velocity_1e5_m_per_s": 1.6, "resistivity_times_mean_free_path_1e-16_ohm_m2": 36.5, "lowest_plasma_frequency_eV": 1.43, "highest_plasma_frequency_eV": 1.69, "resistivity_times_mean_free_path_along_best_axis_1e-16_ohm_m2": 31.2, "resistivity_times_mean_free_path_along_worst_axis_1e-16_ohm_m2": 40.4}, "ground_state": {"method": "r²SCAN", "program": "dft", "energy_above_hull_meV_per_atom": 20, "magnetic_order": "antiferromagnetic"}, "notes_on_the_results": {"notes": ["The plasma frequency is 1.69 eV along a, 1.46 along b and 1.43 along c, with a root mean square of 1.53. On their own k-mesh, these sums have 0.53 states per eV and atom at the Fermi level.", "The resistivity times λ is 31.2 × 10⁻¹⁶ Ω m² along a, 39.2 along b and 40.4 along c, with a harmonic mean of 36.5.", "The remaining notes are on the crystal's structure and ground state.", "In its magnetic order, a distortion shifts atoms by up to 0.01 Å, which is averaged out in the structure that is given."]}, "run_times": {"this_property": ["r²SCAN single point with band energies, 23 runs (22 atoms, 256 k-points, spin-polarised): from 2.0 min to 4.8 min (both of those: bands at 355 k-points) on 16 vCPUs (Intel Xeon), summing to 75 min.", "BoltzTraP2, band interpolation and Boltzmann transport, 4 runs (22 atoms, 20 bands): from 5 s (68 irreducible k-points) to 12 s (1,386 irreducible k-points) on 4 vCPUs (Intel Xeon), summing to 29 s.", "BoltzTraP2, band interpolation and Boltzmann transport (22 atoms, 20 bands, 3,913 irreducible k-points): 49 s on 32 vCPUs (AMD EPYC).", "Together these used 21 vCPU-hours."]}}